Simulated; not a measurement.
{"material": "amorphous Si₆₂Mg₃₈ oxynitride with 55% N", "nominal_atomic_percent": {"Mg": 16.74, "N": 30.78, "O": 25.18, "Si": 27.31}, "how_its_cells_were_made": "The learned potential PET-MAD-S 1.6 cooled 6 melts of about 101 atoms (starting temperature 3500 to 4100 K) at 76 to 90 K/ps, with its pressure corrected to DFT's, to 45% of their starting temperature, and then to 300 K in a few ps. VASP, in r²SCAN+rVV10 without spin, then relaxed each glass's atoms and volume at 0 K. Springs kept the hot anions from pairing. So fast a quench leaves more disorder than a real glass has, and the composition may really crystallise or unmix.", "cell": "Number 6 of 6. One cell's values scatter about the glass's.", "atoms_in_the_cell": {"Mg": 18, "N": 32, "O": 26, "Si": 28}, "structure": {"method": "A learned potential's quench, last relaxed in r²SCAN+rVV10 by our DFT code.", "cubic_cell_side_angstrom": 10.554, "positions_angstrom": {"Mg": [[4.2, 9.99, 1.49], [5.73, 4.87, 1.94], [2.74, 2.2, 9.84], [1.26, 2.46, 6.79], [9.14, 2.9, 5.28], [8.66, 2.13, 1.97], [8.9, 7.6, 1.2], [4.83, 8.91, 4.37], [9.03, 1.09, 7.75], [1.02, 2.94, 3.68], [9.46, 7.8, 5.97], [8.61, 4.84, 10.13], [10.26, 2.1, 10.21], [2.59, 5.35, 1.6], [7.19, 10.24, 0.1], [3.72, 4.55, 7.07], [0.02, 6.97, 3.65], [3.07, 0.82, 4.37]], "N": [[5.01, 4.06, 5.46], [1.69, 9.63, 7.72], [3.56, 7.78, 9.34], [4.82, 5.47, 8.38], [10.18, 1.25, 6.11], [3.94, 3.96, 2.7], [7.33, 10.52, 8.43], [4.4, 1.09, 2.78], [1.78, 4.54, 7.32], [4.59, 10.3, 8.44], [6.33, 7.89, 8.25], [5.56, 9.01, 0.2], [7.53, 3.06, 6.53], [6.19, 2.33, 9.01], [8.37, 7.79, 4.16], [9.19, 5.96, 2.43], [1.14, 0.82, 3.71], [9.32, 8.41, 7.97], [10.25, 5.51, 8.89], [4.74, 6.2, 0.73], [6.4, 10.05, 3.8], [0.56, 8.09, 9.66], [2.57, 5.21, 4.89], [2.22, 9.93, 1.53], [6.79, 1.37, 1.38], [2.1, 7.73, 3.66], [2.35, 5.6, 9.91], [10.24, 0.83, 1.4], [2.15, 2.14, 1.4], [9.12, 10.42, 3.81], [3.3, 10.0, 5.8], [6.69, 5.36, 3.71]], "O": [[0.09, 6.3, 5.54], [2.78, 1.6, 7.86], [0.03, 8.62, 2.29], [1.13, 3.17, 9.41], [6.56, 2.18, 4.12], [7.36, 4.96, 8.53], [9.57, 3.66, 0.86], [8.51, 6.91, 10.08], [6.95, 7.21, 1.88], [6.67, 6.09, 6.36], [9.43, 3.27, 3.33], [0.44, 9.21, 5.38], [2.0, 7.27, 1.15], [4.58, 8.32, 2.51], [0.95, 4.67, 2.53], [5.48, 1.43, 6.54], [4.63, 6.85, 4.89], [7.77, 9.3, 6.09], [8.43, 9.43, 1.28], [6.83, 3.95, 0.59], [0.34, 3.72, 5.38], [4.48, 2.56, 0.41], [8.81, 2.78, 8.9], [2.78, 2.65, 4.89], [10.27, 0.31, 9.1], [2.44, 7.46, 6.23]], "Si": [[4.98, 8.75, 9.17], [5.45, 7.66, 1.3], [3.61, 3.93, 4.37], [7.82, 9.4, 4.39], [7.76, 6.53, 3.21], [9.91, 4.46, 2.26], [7.44, 3.32, 8.19], [3.15, 0.04, 7.48], [10.51, 0.26, 4.81], [1.09, 5.06, 5.87], [1.32, 0.77, 1.97], [6.16, 2.66, 5.65], [2.93, 6.85, 4.79], [9.6, 10.03, 2.18], [6.09, 0.98, 3.03], [5.9, 0.87, 8.08], [0.25, 9.44, 8.62], [3.72, 2.43, 1.93], [5.82, 5.61, 5.07], [6.16, 2.54, 0.21], [9.79, 7.08, 9.11], [1.92, 9.01, 6.14], [1.17, 4.73, 8.89], [1.75, 8.5, 2.22], [7.62, 8.99, 7.72], [4.05, 6.1, 9.72], [6.29, 6.15, 7.96], [2.05, 7.37, 10.05]]}}, "density": {"method": "The volume that VASP's r²SCAN+rVV10 gave after the learned potential's quench.", "known_error": "It was 4% from the measured density (root mean square) in 45 oxide glasses and dense films.", "g_per_cm3": 2.95}, "thermal_conductivity": {"method": "Calculated by the harmonic theory of Allen and Feldman, in r²SCAN+rVV10 without spin, by our plane-wave PAW DFT code. That relaxed the cell's atoms again at its volume, to 0.003 eV/Å, and found its force constants by perturbation theory, at 500 eV and Γ. They were interpolated to 4×4×4 wavevectors, with the long-ranged forces of the Born charges. A mode's diffusivity sums its couplings to the others by the heat flux, and we gave that sum's delta function a Gaussian's standard deviation of 1.5 meV, which is four spacings of the lower half of the modes. The modes have Bose–Einstein statistics, and the structure is frozen at every temperature. Anharmonicity, the long free paths of sound waves, any electrons' heat and a film's interfaces are left out.", "known_error": "It usually reads low, and it failed its check on films. For about 55 bulk oxide glasses at room temperature, it gave a median 0.8 of the measured value, and 0.65 to 1.1 for eight in ten. About a quarter of those were measured as diffusivities, which we multiplied by our own heat capacities. For 19 oxide and nitride films the median was 0.8 too, but that range was 0.5 to 1.6, and it predicted the changes between one laboratory's films no better than assuming none. In–Zn and In–Ga–Zn oxides read 0.45 to 0.75, and no oxide of Hf or Zr could be checked. Other temperatures are nearly unchecked, and the cold values can be much lower still, as Si₃N₄'s was at 100 K.", "at_300_k_w_per_m_k": 1.25, "along_x_y_and_z_at_300_k_w_per_m_k": [1.21, 1.31, 1.21], "by_temperature_w_per_m_k": {"100 K": 0.516, "150 K": 0.796, "200 K": 0.998, "250 K": 1.14, "300 K": 1.25, "400 K": 1.38, "500 K": 1.46, "600 K": 1.51}}, "dielectric_response": {"method": "Perturbation theory in r²SCAN+rVV10 by our DFT code, on a shifted 2×2×2 mesh, with the ions' part from the harmonic modes at Γ. One soft mode can dominate that part in a cell.", "known_error": "These weren't themselves checked against measurements. In 356 oxide cells both constants were a median 2% above those of a method in VASP, whose static constant erred by about 25% against measured oxides. That one was 1.6 to 1.8 times too high for five of nine films with much La or Zr, and only 0.4 to 0.6 of the four highest measured constants, those of Nb₂O₅, SrTa₂O₆, LaLuO₃ and a bismuth borate.", "electronic_dielectric_constant": 3.39, "static_dielectric_constant": 10.6, "mean_born_charges_e": {"Mg": 2.07, "N": -2.28, "O": -1.97, "Si": 3.1}}, "run_times": ["r²SCAN+rVV10 relaxation, perturbation theory with a field and Allen–Feldman sums in our DFT code (104 atoms): 411 s on 16 vCPUs (AMD EPYC)."]}